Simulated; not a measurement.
{"formula": "Sc5Zr4", "space_group": "I4/mmm", "property": "Bader charges", "method": {"name": "r²SCAN, with Bader's analysis of the density", "program": "our DFT code", "known_error": "In our tests on over 100 crystals, our DFT code's and VASP's mean charges of an element differed by 0.01 e in the median, and by about 0.3 e at most, in perchlorates, where our DFT code's match a calculation with all the electrons."}, "notes": ["Sites are numbered by element in the order of the structure's list, and are given only where an element's atoms differ by 0.05 e or more.", "A Bader charge is not an oxidation state: in a salt it's usually smaller, and in an alloy it also counts how the atoms share the space.", "Our own script averages the atoms' charges, and gives any maximum of the density on a bond between two like atoms of a non-metal or metalloid to those atoms.", "Electrons between the atoms, as in an electride, count as an atom's unless the density has a maximum there.", "The remaining notes are on the crystal's structure and ground state.", "r²SCAN can give a metal moments that are too large, or that the real one lacks, and can choose the wrong order."], "structure": {"cell": {"a": 9.748, "c": 4.585}, "sites": [["Sc", "2a", 0, 0, 0], ["Sc", "8h", 0.3297, 0.3297, 0], ["Zr", "8i", 0.3403, 0, 0]], "relaxed_in": "r²SCAN", "starting_structure": "a calculated one from the Alexandria database"}, "values": {"mean_charges_e": {"Sc": 0.85, "Zr": -0.99}, "charges_of_unlike_sites_e": {"Sc1": 0.66, "Sc2": 0.9}, "mean_basin_volumes_Å3": {"Sc": 17.2, "Zr": 32.4}, "electrons_outside_the_atoms_per_formula_unit": 0.31}, "ground_state": {"method": "r²SCAN", "program": "our DFT code", "energy_above_hull_meV_per_atom": 79, "magnetic_order": "antiferromagnetic"}, "notes_on_the_results": {"notes": ["The density has maxima away from the nuclei, whose 0.31 electrons per formula unit belong to no atom.", "The remaining notes are on the crystal's structure and ground state.", "Another structure of this formula, one from Alexandria in space group I4/mmm too but with its atoms arranged differently, lies 11 meV per atom below the crystal."]}, "run_times": {"this_property": ["Our DFT code, r²SCAN single point with Bader charges, 2 runs (18 atoms, 324 k-points, spin-polarised): 2.1 to 2.7 min each on 16 vCPUs (Intel Xeon)."]}}